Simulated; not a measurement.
{"formula": "Bi2CoMnO6", "space_group": "C2/c", "property": "surface energy and band edges", "of": {"face": "(1 1 0)", "terminations": ["Mn, with O at 0.58 Å beneath it as cut", "O, with Bi at 0.12 Å beneath it as cut"]}, "method": {"name": "r²SCAN+U (U = 2.3 eV on Co and 1.7 eV on Mn) on a slab", "program": "dft"}, "notes": ["The cut breaks 5.9 Mn–O (1.90 to 1.94 Å), 3.9 Bi–O (2.65 Å) and 3.9 Co–O (2.08 Å) bonds per nm², besides 7.8 Bi–O (2.73 to 3.01 Å) contacts, for the two new faces together.", "The slab's two sides differ, so its energy and stress are their means, and any pair of numbers is in the order of the terminations.", "With a U, the d or f electrons at a face may have several states, and no other was sought.", "The slab is bare and stoichiometric. A learned potential (PET-OMat) chose its cut.", "The values leave out spin–orbit coupling.", "The remaining notes are on the crystal's structure and ground state.", "In our tests on oxides, the gap in r²SCAN with a U missed measured ones by 0.5 eV on average, and was about as often too wide as too narrow.", "r²SCAN+U can choose the wrong magnetic order, or give one to a crystal that really has none."], "caution": "Some of these results are doubtful; see the notes after them.", "values": {"mean_surface_energy_J_per_m2": null, "ionisation_energy_eV": null, "electron_affinity_eV": null}, "structure": {"cell": {"a": 9.548, "b": 5.445, "c": 9.645, "beta": 107.98}, "sites": [["Bi", "8f", 0.1328, 0.2183, 0.6251], ["Co", "4e", 0, 0.2428, 0.25], ["Mn", "4c", 0.25, 0.25, 0], ["O", "8f", 0.0921, 0.1922, 0.0808], ["O", "8f", 0.1522, 0.0412, 0.8413], ["O", "8f", 0.1617, 0.4628, 0.3879]], "relaxed_in": "r²SCAN+U (U = 2.3 eV on Co and 1.7 eV on Mn)", "starting_structure": "a calculated one from the Materials Project", "slab": {"atoms": 100, "thickness_A": 23.3, "surface_cell": {"a": 5.5, "b": 9.65, "gamma": 105.5}}}, "ground_state": {"method": "r²SCAN+U", "program": "dft", "energy_above_hull_meV_per_atom": 22, "magnetic_order": "ferromagnetic"}, "notes_on_the_results": {"notes": ["As cut, the slab has an electric field inside, from a polar cut or from charge that passes between its sides, and it wasn't relaxed. Another termination of this face needn't have one. Such a field tilts a slab's levels, and makes its energy depend on its thickness. So its figures are unreliable, and none is given as a value.", "The remaining notes are on the crystal's structure and ground state.", "The crystal's relaxation began in space group C2 with 20 atoms in the primitive cell, and ended within 0.03 Å of the higher symmetry of space group C2/c."], "on_the_method": {"known_error": "None applies, since it gives no value."}}, "run_times": {"this_property": ["The learned potential PET-OMat, first guess at the structure, which DFT may not use (20 atoms): 15 s on 4 vCPUs (AMD EPYC).", "The learned potential PET-OMat, screening and relaxations of candidate slabs, 4 runs (at most 96 atoms): from 73 s (1 face) to 7.5 min (15 faces) on 16 vCPUs (AMD EPYC), summing to 12 min.", "r²SCAN+U relaxation in a fixed cell, 10 runs (spin-polarised): from 40 s (20 atoms, 72 k-points, 5 steps) to 16 min (100 atoms, 15 k-points, cell with vacuum, 9 steps) on 16 vCPUs (AMD EPYC), summing to 52 min.", "r²SCAN+U single point, 2 runs (20 atoms, spin-polarised): 39 s (48 k-points) and 42 s (56 k-points) on 4 vCPUs (AMD EPYC).", "r²SCAN+U single point, 21 runs (spin-polarised): from 11 s (20 atoms, 72 k-points) to 16 min (60 atoms, 100 k-points, cell with vacuum) on 16 vCPUs (AMD EPYC), summing to 78 min.", "r²SCAN+U single point, 3 runs (100 atoms, 60 k-points, spin-polarised, cell with vacuum): 20 to 24 min each on 32 vCPUs (AMD EPYC), summing to 65 min.", "r²SCAN+U single point with band energies, 3 runs (bands at 22 k-points, spin-polarised, cell with vacuum): from 6.5 min (100 atoms, 8 k-points) to 13 min (120 atoms, 12 k-points) on 16 vCPUs (AMD EPYC), summing to 28 min.", "r²SCAN+U single point with band energies (20 atoms, 32 k-points, bands at 1 k-point, spin-polarised): 26 s on 4 vCPUs (AMD EPYC).", "HSE06 single point (20 atoms, 32 k-points, spin-polarised): 47 s on 16 vCPUs (AMD EPYC).", "HSE06 single point, unfinished, 2 runs (60 atoms, 6 k-points, spin-polarised, cell with vacuum): 20 h each on 16 vCPUs (AMD EPYC).", "Together these used 720 vCPU-hours.", "These runs were for 7 cuts of its faces together."]}}